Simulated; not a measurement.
{"formula": "LiMnAs", "space_group": "P4/nmm", "property": "lattice thermal conductivity", "of": {"temperature_K": 600}, "method": {"name": "the phonons' Boltzmann equation with three-phonon, four-phonon and isotope scattering but none by spins, and wave-like tunnelling between branches, on forces from r²SCAN", "program": "The DFT code, phono3py 4.13 and FourPhonon 1.3, with our own scripts for the force constants", "known_error": "In our tests near 300 K, some in PBEsol, crystals that were too anharmonic for this method or had imaginary modes came out at 0.3 to 4 times the measured value."}, "notes": ["The forces are those of the antiferromagnetic state that was calculated, at 0 K. Heat that the spins carry is left out, and so is their scattering of phonons. That scattering would lower the lattice's part, above all where the spins are disordered. In our test at 300 K, MnF₂, MnO and MnTe, and NiO and Fe₂O₃ with a U, came out at 0.7 to 1.4 times their measured conductivities, but Cr₂O₃ at 3.4 times.", "Wavevectors q are in the reciprocal axes of the conventional cell.", "The remaining notes are on the crystal's structure and ground state.", "r²SCAN can choose the wrong magnetic order, or give one to a crystal that really has none."], "caution": "Some of these results are doubtful; see the notes after them.", "values": {"conductivity_W_per_m_K": null}, "structure": {"origin_choice": 2, "cell": {"a": 4.218, "c": 6.122}, "sites": [["Li", "2a", 0.75, 0.25, 0], ["Mn", "2b", 0.75, 0.25, 0.5], ["As", "2c", 0.25, 0.25, 0.2617]], "relaxed_in": "r²SCAN", "starting_structure": "a measured one from the Crystallography Open Database"}, "ground_state": {"method": "r²SCAN", "program": "dft", "energy_above_hull_meV_per_atom": 0, "magnetic_order": "antiferromagnetic"}, "notes_on_the_results": {"notes": ["The conductivity isn't settled, since in displacements as large as thermal motion's at 600 K the cubic forces are 32.1% of the harmonic ones, and we trust force constants of the lattice at rest only up to 30%. Its phonons' widths are on average 3.2% of their frequencies. The fitted force constants give no imaginary phonon.", "The solution itself came to 4.09 W/(m K), as a mean over directions. That and the figures below may be far off, and count as no values. In our tests, crystals that were too anharmonic mostly came out at 0.4 to 0.9 times their measured conductivities, but CuI at 4 times. The force constants were fitted to the forces in 54 randomly displaced supercells, with Born charges found by perturbation theory with PBEsol+U, on the crystal as relaxed in that, with a U of 3.9 eV on Mn.", "By direction, the solution came to 4.73 W/(m K) in the plane of a and b, and 2.79 along c.", "The heat capacity is 2.23 MJ/(m³ K). In displacements as large as classical thermal motion's, the cubic forces are 32% of the harmonic ones. The strongest bonds set that figure, which says little of a loosely held atom. Over all the modes, most of which carry little heat, the phonons' widths are on average 3.2% of their frequencies, and would be 2.1% without four-phonon scattering. Four-phonon collisions make 15% of the scattering of those that carry the heat.", "Half of the heat is carried by phonons below 60 cm⁻¹, and nine tenths below 181, in a spectrum that reaches 401. Half is carried by free paths of over 19 nm, in modes that hold 1.4% of the heat capacity. Half is carried by phonons that are faster than 2.6 km/s, and half by those that live longer than 7.5 ps. These medians follow whichever modes still carry the heat, so more scattering can raise them.", "By frequency, in steps of 50 cm⁻¹ from zero, the shares of the heat are 40, 33, 13, 5, 2 and 3%, with 3% above 300. By branch, counted from the lowest at each wavevector, the first 6 carry 23, 23, 29, 6, 5 and 0%, and the other 12 together 12%.", "These are the 8 modes with the largest shares of the heat on this mesh of 2,025 wavevectors, each with its number of equivalent wavevectors, its frequency, speed and lifetime, and their joint share: branch 3 at q = (1/15, 0, 0), ×4, 26 cm⁻¹, 4.8 km/s, 46 ps, 3.5%; branch 3 at q = (0, 0, 1/9), ×2, 28 cm⁻¹, 4.5 km/s, 86 ps, 3.4%; branch 2 at q = (1/15, 0, 1/9), ×8, 24 cm⁻¹, 2.8 km/s, 58 ps, 2.9%; branch 2 at q = (1/15, 0, 0), ×4, 15 cm⁻¹, 2.9 km/s, 86 ps, 2.3%; branch 1 at q = (1/15, 1/15, 1/9), ×8, 27 cm⁻¹, 2.8 km/s, 55 ps, 2.2%; branch 1 at q = (1/15, 0, 0), ×4, 15 cm⁻¹, 2.8 km/s, 87 ps, 2.2%; branch 3 at q = (1/15, 1/15, 0), ×4, 35 cm⁻¹, 4.6 km/s, 37 ps, 2.2%; branch 3 at q = (1/15, 0, 1/9), ×8, 37 cm⁻¹, 4.5 km/s, 16 ps, 2.0%. The modes nearest Γ also stand for the longer waves that the mesh misses, so their shares, and those of the lowest frequencies, depend on the mesh.", "It would be 21% higher without four-phonon scattering, 1% higher with one isotope of each element, and 2% lower by relaxation times, which treat every collision as resisting the flow. Tunnelling between modes gives 3% of it, or 0.13 W/(m K), which is left out of the shares of the heat above. Our own correction for the longest sound waves, which phono3py's mesh samples poorly, gives 10% of the conductivity. In grains of 100 nm, whose walls scatter every phonon, it is 2.96 W/(m K), or 72% as much. That includes 0.13 W/(m K) of tunnelling, which was calculated again with the walls' scattering added to the modes' widths. Of the heat in those grains, tunnelling aside, half is carried below 78 cm⁻¹ and nine tenths below 224, and the lowest three branches carry 67%. With tunnelling, the conductivity within such a grain is 3.60 W/(m K) along a, 3.60 along b and 1.68 along c. Tunnelling isn't calculated again for the mean values without four-phonon scattering and with one isotope of each element, but is held at 0.13 W/(m K).", "By the fitted force constants, the lowest optical mode at Γ is 115 cm⁻¹, moving the atoms mostly perpendicular to c, with 67% of its kinetic energy on As and 32% on Mn; and the lowest mode of the waves that double the cell, at Z, is 57 cm⁻¹, moving the atoms mostly perpendicular to c, with 50% of its kinetic energy on As and 49% on Mn. A mode can be low because its atoms are heavy, so these shares needn't show which atom is held most loosely.", "A separate calculation of its harmonic spectrum, by frozen waves, found no imaginary mode at its own wavevectors.", "The remaining notes are on the crystal's structure and ground state.", "Without a U, the gap in r²SCAN of a compound with moments on an open d shell can be several times too narrow."]}, "run_times": {"this_property": ["Drawing of randomly displaced supercells: 1 s on 4 vCPUs (AMD EPYC).", "r²SCAN single point, 58 runs (spin-polarised): from 15 s (36 atoms, 12 k-points) to 72 s (60 atoms, 18 k-points) on 16 vCPUs, summing to 25 min.", "PBEsol+U single point, 2 runs (12 atoms, spin-polarised): 8 s (50 k-points) and 10 s (243 k-points) on 4 vCPUs (AMD EPYC).", "PBEsol+U relaxation (12 atoms, 50 k-points, spin-polarised, 6 steps): 14 s on 4 vCPUs (AMD EPYC).", "PBEsol+U single point with band energies, 2 runs (12 atoms, 243 k-points, spin-polarised): 14 s (bands at 6 k-points) and 23 s (bands at 41 k-points) on 4 vCPUs (AMD EPYC).", "PBEsol+U DFPT permittivity and Born charges with their ground state (12 atoms, 100 k-points, further k-points of its own for the field's response, spin-polarised): 46 s on 16 vCPUs (Intel Xeon).", "phono3py and FourPhonon, phonon Boltzmann transport with three-phonon scattering and randomly sampled four-phonon processes, after a fit of force constants to given forces (6 atoms, 2,025 three-phonon q-points): 4.9 min on 16 vCPUs (AMD EPYC).", "Together these used 8.3 vCPU-hours."]}}